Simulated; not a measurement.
{"formula": "Cs2KInSb2", "space_group": "Ibam", "property": "Bader charges", "method": {"name": "r²SCAN+rVV10, with Bader's analysis of the density", "program": "our DFT code", "known_error": "In our tests on over 100 crystals, our DFT code's and VASP's mean charges of an element differed by 0.01 e in the median, and by about 0.3 e at most, in perchlorates, where our DFT code's match a calculation with all the electrons."}, "notes": ["A Bader charge is not an oxidation state: in a salt it's usually smaller, and in an alloy it also counts how the atoms share the space.", "Our own script averages the atoms' charges, and gives any maximum of the density on a bond between two like atoms of a non-metal or metalloid to those atoms.", "The values leave out spin–orbit coupling.", "The remaining notes are on the crystal's structure and ground state.", "The gap in r²SCAN+rVV10 is typically 20 to 30% too narrow, by our tests.", "With spin–orbit coupling a gap in r²SCAN+rVV10 is usually too narrow, so it needn't be nearer the real one than the gap without."], "values": {"mean_charges_e": {"Cs": 0.7, "K": 0.72, "In": 0.4, "Sb": -1.26}, "mean_basin_volumes_Å3": {"Cs": 44.3, "K": 22.6, "In": 25.9, "Sb": 55.8}}, "structure": {"cell": {"a": 7.949, "b": 16.769, "c": 7.561}, "sites": [["Cs", "8j", 0.2542, 0.3292, 0], ["K", "4a", 0, 0, 0.25], ["In", "4b", 0.5, 0, 0.25], ["Sb", "8j", 0.1963, 0.5955, 0]], "relaxed_in": "r²SCAN+rVV10", "starting_structure": "a calculated one from the Open Quantum Materials Database"}, "ground_state": {"method": "r²SCAN+rVV10", "program": "our DFT code", "energy_above_hull_meV_per_atom": 0, "magnetic_order": "none"}, "run_times": {"this_property": ["Our DFT code, r²SCAN+rVV10 single point with Bader charges (12 atoms, 75 k-points): 35 s on 4 vCPUs (AMD EPYC)."]}}